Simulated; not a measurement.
{"formula": "HgCo(SeCN)4", "space_group": "I-4", "property": "refractive index and optical absorption", "method": {"name": "r²SCAN by independent particles, moved to HSE06's gap, without excitons, local fields, phonons or spin–orbit coupling", "program": "dft", "known_error": "We have no test on magnets, and in our tests on 54 other crystals with direct gaps over 1.2 eV, it missed the refractive index measured below the gap by 3% on average."}, "notes": ["In a magnet one shift for all transitions is crude, and those within an ion's own shell, which colour many such crystals, are missing. If p, d or f levels of Hg form a band edge, spin–orbit coupling mixes them, which can brighten a weak or forbidden transition, though not one that parity forbids.", "HSE06 can open a false gap in a magnetic chalcogenide, pnictide or intermetallic compound of V, Cr, Fe, Co or Ni that is really a metal, or make a real gap far too wide: in one of our tests three times the measured one.", "The onsets share the error of HSE06's gap. In our tests on 44 magnetic insulators of 3d metals, HSE06 missed the measured gap, mostly an edge of absorption, by 0.7 eV on average, and was usually too wide.", "Coordinates of k are in the reciprocal axes of the conventional cell.", "The remaining notes are on the crystal's structure and ground state.", "r²SCAN can choose the wrong magnetic order, or give one to a crystal that really has none."], "caution": "The crystal's structure or ground state is in some doubt; see the notes after the results.", "values": {"refractive_index_at_long_wavelengths": 2.03, "electronic_permittivity": 4.12, "refractive_index_at_589_nm": 2.13, "refractive_index_at_589_nm_by_polarisation": {"across c": 2.19, "along c": 2.02}, "birefringence_at_long_wavelengths": 0.129, "birefringence_at_589_nm": 0.168, "abbe_number": 12, "onset_of_direct_absorption_at_1_per_μm_eV": 3.37, "onset_above_band_gap_eV": 0.24, "onset_of_direct_absorption_at_10_per_μm_eV": 3.41, "direct_absorption_at_589_nm_per_μm": 0, "efficiency_of_an_ideal_solar_cell_0.5_μm_thick_by_direct_absorption_percent": 1.7}, "structure": {"cell": {"a": 11.268, "c": 4.876}, "sites": [["Hg", "2a", 0, 0, 0], ["Co", "2c", 0, 0.5, 0.25], ["C", "8g", 0.0693, 0.2851, 0.8924], ["N", "8g", 0.0419, 0.3668, 0.0243], ["Se", "8g", 0.1147, 0.1614, 0.6863]], "relaxed_in": "r²SCAN", "starting_structure": "a calculated one from the Materials Project"}, "ground_state": {"method": "r²SCAN", "program": "dft", "energy_above_hull_meV_per_atom": 357, "magnetic_order": "ferromagnetic", "kind_of_order_is_decided_in_this_method": false}, "notes_on_the_results": {"notes": ["Every transition is moved up by 1.46 eV, which makes the least direct gap 3.37 eV, as in HSE06. The band gap in HSE06 is 3.14 eV, and without phonons nothing is absorbed between the two.", "The transition across r²SCAN's least direct gap, at a point near k = (0.01, 0.93, 0.29), is weak: its Kane energy 2|p|²/m is 0.14 eV, as a mean over polarisations (0.00 across c and 0.41 along c). The first transition at that point whose mean Kane energy is 1 eV or more lies 1.87 eV higher. But absorption is strong just above that gap, so the transition across the least direct gap doesn't describe the edge.", "Up to 10 eV, the mean ε₂, smoothed by 0.1 eV, has 5 peaks, of which the lowest in energy and the most prominent are 2.7 at 3.6 eV, 4.2 at 4.5 eV, 4.0 at 5.1 eV and 7.0 at 6.7 eV.", "Sunlight (AM1.5G) offers 1.2 mA/cm² above the band gap of 3.14 eV, of which a film 500 nm thick on a mirror, with no reflection at its front, absorbs 0.7 by direct transitions. With only the radiative loss of a perfect absorber with that gap, a film's efficiency would be 1.7%.", "The remaining notes are on the crystal's structure and ground state.", "The magnetic order is undecided, since the lowest states are too close to rank with confidence.", "The gap depends on the order: in r²SCAN and on the same k-points, another state, with opposed spins and no net moment, has a gap that is 0.08 eV wider.", "Without a U, the gap in r²SCAN of a compound with moments on an open d shell can be several times too narrow."]}, "run_times": {"this_property": ["HSE06 single point with band energies (14 atoms, 24 k-points, bands at 5 k-points, spin-polarised): 77 s on 16 vCPUs (AMD EPYC).", "r²SCAN single point with independent-particle optics (14 atoms, 160 k-points, 80-point k-mesh for the optics, 134 bands, k·p interpolation between the k-points, spin-polarised): 41 s on 16 vCPUs (AMD EPYC).", "r²SCAN single point with independent-particle optics (14 atoms, 160 k-points, 1 k-point for the optics, 29 empty bands, spin-polarised): 48 s on 16 vCPUs (AMD EPYC).", "Together these used 44 vCPU-minutes."]}}